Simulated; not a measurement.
{"formula": "Lu3Ru2Hg", "space_group": "P4/mmm", "property": "electric field gradients and quadrupole couplings", "method": {"name": "r²SCAN", "program": "dft", "known_error": "These runs use's own PAW data, which differ from the ground state's."}, "notes": ["The gradients are for atoms at rest. Vzz is the tensor's principal value of largest size. A coupling is the size of eQVzz/h, for the isotope's tabulated quadrupole moment Q (Stone, IAEA, INDC(NDS)-0833, 2021). A site's number counts its element's sites in the structure's order.", "Spin–orbit coupling is left out, which can move the gradients at and beside Lu and Hg. In our tests it moved some heavy elements' by next to nothing, and Bi's in Bi₂Se₃ by over half.", "We haven't compared a gradient at Hg with measurement, so the known error doesn't cover it."], "caution": "Some of these results are doubtful; see the notes after them.", "values": {"sites": {"Lu1": {"Vzz_1e21_V_per_m2": -2.28, "asymmetry": 0.0, "isotope": "175Lu", "quadrupole_coupling_size_MHz": 192, "highest_NQR_line_MHz": 41.2}, "Lu2": {"Vzz_1e21_V_per_m2": 6.05, "asymmetry": 0.0, "isotope": "175Lu", "quadrupole_coupling_size_MHz": 510, "highest_NQR_line_MHz": 109}, "Ru": {"Vzz_1e21_V_per_m2": 3.58, "asymmetry": 0.0, "isotope": "101Ru", "quadrupole_coupling_size_MHz": 39.9, "highest_NQR_line_MHz": 12.0}, "Hg": {"Vzz_1e21_V_per_m2": -10.1, "asymmetry": 0.0, "Vzz_axis": "along c", "isotope": "201Hg", "quadrupole_coupling_size_MHz": 94.7, "highest_NQR_line_MHz": 47.3}}}, "structure": {"cell": {"a": 3.361, "c": 10.638}, "sites": [["Lu", "1a", 0, 0, 0], ["Lu", "2g", 0, 0, 0.3041], ["Ru", "2h", 0.5, 0.5, 0.159], ["Hg", "1d", 0.5, 0.5, 0.5]], "relaxed_in": "r²SCAN", "starting_structure": "a calculated one from the Open Quantum Materials Database"}, "ground_state": {"method": "r²SCAN", "program": "dft", "energy_above_hull_meV_per_atom": 0, "magnetic_order": "none"}, "notes_on_the_results": {"notes": ["At Lu1, Lu2 and Ru, a coarser mesh of k-points may change the gradient by up to a quarter, or by 0.04 × 10²¹ V/m² where it is small."]}, "run_times": {"this_property": ["r²SCAN single point with electric field gradients (6 atoms, 3,240 k-points): 1.7 min on 4 vCPUs (Intel Xeon).", "r²SCAN single point with electric field gradients on a coarser k-mesh as a check (6 atoms, 1,536 k-points): 54 s on 4 vCPUs (Intel Xeon).", "Together these used 11 vCPU-minutes."]}}